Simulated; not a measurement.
{"fragment": "cyclo[CH2CHCHCHCHCH]", "formula": "C6H7", "face": "TiN(100)", "about": "Part of a network of reactions for the thermal atomic layer deposition of TiN on itself. The slab was cut from the crystal at rev-vdW-DF2's lattice (a = 4.230 Å), and is 6.4 Å thick, with its lowest 50% of atoms held and N and Ti outermost. In rev-vdW-DF2 it had the lowest surface energy of 6 endings with the film's own formula, of 6 low-index faces that aren't polar, each in its smallest cell. In rev-vdW-DF2's tests of this slab with Cl, CO and an adatom, a finer k-mesh than the energies' moved an energy of adsorption by up to 0.03 eV (1.4%), a wider cell (where the site was the same) by 0.010 eV (0.5%), and more held layers by 0.12 eV (6.2%), where the percentages are of those energies' mean size. Its low work function can bring the program's warning of density in the vacuum, but 7.5 Å more vacuum moved the energies of NH₃, NH₂ and Br by under 0.001 eV (0.1% of their binding). Vibrations are taken on a rigid slab, so by the reduced mass the stretch of a bond to one of its N, other than H's, can be a quarter or more too low.", "method": "Plane-wave PAW DFT. rev-vdW-DF2 made the structures and vibrations, from starts that learned potentials proposed, and r²SCAN+rVV10, optB88-vdW and RPBE are single points on those structures. optB88-vdW is close kin to rev-vdW-DF2, so their agreement shows little, and RPBE has no dispersion, so it binds large fragments too weakly. A star marks what is adsorbed. Each fragment is alone in its cell on a clean face, where a film that grows is crowded and rough. Energies are electronic, with no zero-point energy unless they say so. The slab is Ti48N48, with its lowest 48 atoms held, in a cell of 1.07 nm² by 22.5 Å, with a dipole correction. Its k-mesh is 2×2 shifted for structures and 3×3 for energies, which are extrapolated from a Gaussian smearing of 0.2 eV. Each energy had a search for lower electronic states. rev-vdW-DF2's also tested for a magnet, and the other methods have spin only where it found one. Free molecules and solids were relaxed in rev-vdW-DF2 too, in cells and meshes of their own, and each method has one cutoff for them and the slab. Atoms count as bonded within 1.22 times the sum of their covalent radii plus 0.1 Å, and hollows of different stacking aren't told apart. Wavenumbers are with the slab held still, so by the reduced mass the stretch of a bond to one of its atoms is too low, by up to about half where that atom is much the lighter.", "search": "The learned potential PET-MAD relaxed 112 starts, which were made by docking it at random sites. It then tried 96 changes to the lowest. Another learned potential relaxed 144 more starts. DFT relaxed 3 of the proposed structures.", "known_errors": ["Against 9 binding energies of H, O and small molecules on Ru, Rh and Ir, derived from measurements, the mean absolute error was 0.33 eV (29% of the mean size) in rev-vdW-DF2, 0.49 (43%) in r²SCAN+rVV10, 0.33 (29%) in optB88-vdW and 0.29 (25%) in RPBE. In rev-vdW-DF2, all of them were too strong. RPBE's error is mostly that of NH₃ and two alkanes, which it binds too weakly or not at all. In rev-vdW-DF2, 7 differences between them of over 0.2 eV (0.61 on average) were 25% off, and 100% had the right sign. So rev-vdW-DF2 missed our pass mark (0.2 eV and 25%, with differences under 50% off and 85% right in sign). Trends between faces are barely tested. No measured case had a halogen, a precursor or a large ligand, or was on Mo or a compound.", "A random 75 early fragments were searched again, about three times as hard and from another seed. In rev-vdW-DF2 that found a state over 0.1 eV lower (3% of a mean formation energy) in 6 of them, by at most 0.8 eV. The larger ones among them had had about 50 to 65 starts on PET-MAD, where later ones have 112."], "first_starts_that_became_something_else_on_PET-MAD": {"[CH]1[CH][CH]2[CH][CH]2[CH2]1*": 3, "CHCHCH2CHCHCH*": 1}, "formation_energy_eV": {"reaction": "6 CH4(g) → cyclo[CH2CHCHCHCHCH]* + 8.5 H2(g)", "rev-vdW-DF2": 5.74, "r²SCAN+rVV10": 6.32, "optB88-vdW": 5.54, "RPBE": 7.77, "range": "2.23 eV, 35% of their mean size (0.78 eV without RPBE)", "signs": "agree"}, "in_rev-vdW-DF2": {"bonded": "C to 1 Ti; H to 1 Ti", "bonds_to_the_slab_Å": {"C1–Ti(s)": [2.36], "H9–Ti(s)": [2.14]}, "own_bonds_Å": {"C1–C3": 1.45, "C3–C5": 1.36, "C5–C7": 1.51, "C7–C10": 1.51, "C1–C12": 1.45, "C10–C12": 1.37}, "bader_charge_e": -0.58, "bader_charges_e": {"C1": -0.23, "C3": -0.06, "C5": -0.12, "C7": 0.07, "C10": -0.12, "C12": -0.05}, "work_function_eV": {"clean": 3.17, "with_it": 3.34}, "d_band_centre_of_the_bonded_atoms_when_clean_eV": 0.79, "largest_move_of_a_slab_atom_Å": 0.13, "wavenumbers_cm-1": "71 92 96 150 200 243 333 418 528 548 576 685 698 712 842 910 919 934 937 944 971 1060 1086 1139 1167 1290 1314 1374 1389 1463 1522 1589 2624 2839 3022 3046 3048 3065 3068", "poses_and_their_eV_above_it_on_the_structures_mesh": [["C to 1 Ti; H to 1 Ti", 0.0], ["C to 1 Ti (×2)", 0.1], ["C to 1 Ti (×2)", 0.11]], "structure_Å": "C1 0.00 0.00 2.30; H2 0.21 -1.02 2.64; C3 1.04 0.98 2.53; H4 2.07 0.62 2.63; C5 0.81 2.32 2.63; H6 1.63 3.00 2.87; C7 -0.60 2.88 2.71; H8 -0.72 3.43 3.66; H9 -0.77 3.73 1.99; C10 -1.67 1.81 2.61; H11 -2.69 2.10 2.86; C12 -1.35 0.48 2.52; H13 -2.15 -0.25 2.62; Ti(s) 0.07 -0.40 -0.02; Ti(s) -0.76 3.77 -0.15"}, "run_times": ["a search for a fragment's poses with the learned potential PET-MAD (109 atoms): 334 s on 16 vCPUs (AMD EPYC).", "relaxations with a learned potential, and not DFT (109 atoms): 28 s on one shared H100.", "rev-vdW-DF2 relaxation of a slab, 4 runs (96 to 109 atoms): 72 to 654 s each on 16 vCPUs (AMD EPYC, Intel Xeon).", "rev-vdW-DF2 single point on a slab, with a search for lower electronic states, 4 runs (96 to 109 atoms): 50 to 602 s each on 16 vCPUs (AMD EPYC, Intel Xeon).", "r²SCAN+rVV10 single point on a slab, with a search for lower electronic states, 2 runs (96 to 109 atoms): 131 to 376 s each on 16 vCPUs (AMD EPYC, Intel Xeon).", "optB88-vdW single point on a slab, with a search for lower electronic states, 2 runs (96 to 109 atoms): 54 to 105 s each on 16 vCPUs (AMD EPYC, Intel Xeon).", "RPBE single point on a slab, with a search for lower electronic states, 2 runs (96 to 109 atoms): 47 to 79 s each on 16 vCPUs (Intel Xeon).", "rev-vdW-DF2 force constants of an adsorbate by finite differences in the DFT code, 3 runs (109 atoms): 374 to 1,354 s each on 16 vCPUs (AMD EPYC)."]}